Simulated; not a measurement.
{"formula": "BaPtCl6", "space_group": "C2/c", "property": "point defect", "of": {"defect": "K on Ba's site"}, "method": {"name": "DD-RSH-CAM supercell at one k-point, with the atoms held where r²SCAN+rVV10 left them after a search in PBEsol, and corrected for its size", "program": "VASP 6.6.1, with our DFT code for the band gap and the permittivities, and pydefect 0.10.1 for the correction", "known_error": "Four deep acceptors' levels were 0.4 to 1.2 eV deeper than measured."}, "notes": ["Charges from +1 to −1 were calculated, in a supercell of 48 atoms whose images lie 9.6 Å apart. There, at one mean-value k-point, away from Γ, VASP relaxed nine defect structures with PBEsol, and then, with r²SCAN+rVV10, the best at each charge that the defect held. A relaxation stops, often at its first step in the second functional, once it is predicted to gain under 4 meV more in the first or 8 meV in the second, and that gain is counted. One that runs out of steps may have up to 50 meV left. The size correction (after Kumagai and Oba) uses a static permittivity of 5.9 to 6.4 by axis.", "Only the nearest neighbours are listed, so longer bonds may be left out.", "The remaining notes are on the crystal's structure and ground state.", "In our tests on compounds of Rh, Ir, Pd, Pt or Au with oxygen or a halogen, the gap in r²SCAN+rVV10 was typically 30 to 50% narrower than HSE06's, which may itself be too wide."], "caution": "Some of these results are doubtful; see the notes after them.", "values": {"host_band_gap_eV": 4.64, "stable_charges": [0, -1], "further_charges_may_be_stable": true, "transition_levels": [{"charges": "0/-1", "above_valence_band_eV": 1.43, "below_conduction_band_eV": 3.21}]}, "structure": {"cell": {"a": 9.588, "b": 8.689, "c": 10.304, "beta": 91.22}, "sites": [["Ba", "4e", 0, 0.5278, 0.25], ["Pt", "4c", 0.25, 0.25, 0], ["Cl", "8f", 0.0179, 0.1943, 0.9463], ["Cl", "8f", 0.1977, 0.4883, 0.5032], ["Cl", "8f", 0.2023, 0.2273, 0.2206]], "relaxed_in": "r²SCAN+rVV10", "starting_structure": "a guess, made by putting other elements into another crystal's structure, and relaxing or resizing it with learned potentials"}, "ground_state": {"method": "r²SCAN+rVV10", "program": "our DFT code", "energy_above_hull_meV_per_atom": 0, "magnetic_order": "none"}, "notes_on_the_results": {"notes": ["VASP then ran DD-RSH-CAM on three of the defect's structures and on the perfect cell, with the atoms held. Those are the states that were stable in r²SCAN or might become so, and the hybrid hasn't tested any other charge. The valence-band top is the perfect cell's highest level, moved by r²SCAN's step from its k-point to the true top, and the gap of 4.6 eV is DD-RSH-CAM's by our DFT code. These values leave out spin–orbit coupling, which narrows the ground state's gap by 0.04 eV. DD-RSH-CAM's share of exact exchange falls from 100% at short range to 27% at long range, which is the inverse of the crystal's electronic permittivity, and is half way between at 0.4 Å. Where a band edge is made of d levels whose shell isn't full, DD-RSH-CAM's gap can be far too wide: by 1 to 3 eV in the monoxides from MnO to NiO (Liu et al., 2020, J. Phys.: Condens. Matter 32, 015502). In our tests it is 0.7 eV too wide in TiO₂, whose shell is empty, and in LiCoO₂, whose cobalt has no moment, it is 6.5 eV where HSE06 gives 4.2.", "As the Fermi level rises through the gap, the defect's charge goes from 0 to −1. (0/−1) lies 1.43 eV above the valence-band top and 3.21 eV below the conduction-band bottom. No positive state was found to be stable in the gap (but no starting structure put a second hole into the first one's distortion).", "Counting from the valence-band top, the study from r²SCAN+rVV10's energies, in HSE06's gap of 3.1 eV, has (0/−1) at 0.97 eV. That puts (0/−1) 2.13 eV below HSE06's conduction-band bottom. That study's energy at a charge of 0 isn't plain r²SCAN's, whose self-interaction tends to spread a carrier. The trapped hole's energy is taken from its orbital, as calculated in the same structure without that carrier.", "At a charge of −1, it has 10 Cl at 3.20 to 3.38 Å, where Ba had 10 Cl at 3.15 to 3.35 Å. At a charge of 0, with one unpaired electron and 89% of the atoms' spin on two Cl, it has 10 Cl at 3.15 to 3.69 Å, where Ba had 10 Cl at 3.15 to 3.35 Å.", "At a charge of 0, DD-RSH-CAM leaves a force of 0.7 eV/Å, net of any in the perfect cell, on an atom, so that state might gain up to some tenths of an eV by relaxing. With self-interaction taken out, the study in r²SCAN traps a hole 0.97 eV from the valence-band top, at a charge of 0. Methods can differ by half an eV or more on such a carrier, even on one structure.", "The remaining notes are on the crystal's structure and ground state.", "An estimate puts this formula's other structure higher. It rests on a stored DFT result in our DFT code's r²SCAN+D3, shifted by a fit to the scale of our DFT code's r²SCAN+rVV10. Only the shift depends on a structure that a learned potential relaxed."]}, "run_times": {"this_property": ["Our DFT code, r²SCAN DFPT permittivity and Born charges with their ground state (16 atoms, 36 k-points, further k-points of its own for the field's response): 23 s on 16 vCPUs (Intel Xeon).", "Our DFT code, RPA@r²SCAN dielectric matrix at one q-point with its ground state (16 atoms, 2 k-points, 1,790 empty bands, 150 eV screening cutoff): 87 s on 16 vCPUs (Intel Xeon).", "Our DFT code, DD-RSH-CAM single point (16 atoms, 30 k-points): 3.3 min on 16 vCPUs (Intel Xeon).", "Our DFT code, DD-RSH-CAM's screened stand-in single point with band energies (16 atoms, 30 k-points, bands at 1 k-point): 3.5 min on 16 vCPUs (Intel Xeon).", "Our DFT code, r²SCAN single point (16 atoms, 24 k-points): 9 s on 4 vCPUs (Intel Xeon).", "Our DFT code, r²SCAN single point (16 atoms, 96 k-points): 14 s on 16 vCPUs (Intel Xeon).", "Our DFT code, r²SCAN single point with band energies (16 atoms, 24 k-points, bands at 42 k-points): 14 s on 16 vCPUs (Intel Xeon).", "Our DFT code, r²SCAN single point with band energies, 2 runs (16 atoms): 16 s (24 k-points, bands at 5 k-points) and 18 s (48 k-points, bands at 4 k-points) on 4 vCPUs (Intel Xeon).", "Our DFT code, HSE06 single point with band energies (16 atoms, 30 k-points, bands at 1 k-point): 2.7 min on 16 vCPUs (Intel Xeon).", "Our DFT code, r²SCAN DFPT Γ-point phonons, permittivity and Born charges with their ground state (16 atoms, 36 k-points, further k-points of its own for the field's response): 1.7 min on 16 vCPUs (Intel Xeon).", "pydefect, finite-size charge corrections, 21 runs: 2 to 4 s each on 4 vCPUs (AMD EPYC), summing to 52 s.", "Its runs, timed or not, include those on the perfect crystal, and the semilocal search for the defect's structures."]}}